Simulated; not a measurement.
{"formula": "CuZn", "space_group": "Pm-3m", "property": "the elastic constants, and the bulk, shear and Young's moduli", "method": {"name": "small strains, starting from the crystal as relaxed in r²SCAN+D3", "program": "our DFT code", "run_in": "r²SCAN+D3", "as_run": ["Our DFT code strained the relaxed crystal, in r²SCAN+D3."], "in_general": "The cell is strained slightly along each independent direction, its atoms are relaxed, and the elastic constants are read from the stresses, in the ground state's own method and magnetic order. The moduli are Hill's means for a dense polycrystal at 0 K. They say how a perfect crystal gives at first, and nothing of when it yields or breaks. Our DFT code, VASP or ABINIT gives the forces and stresses, and our own scripts fit the constants to them. Outside our DFT code they also relax the atoms, and they correct VASP's stress for its cutoff."}, "notes": ["Our DFT code strained the relaxed crystal, in r²SCAN+D3."], "caution": "Some of these results are doubtful; see the notes after them.", "values": {"bulk_modulus_in_GPa": 146, "shear_modulus_in_GPa": 44, "Young's_modulus_in_GPa": 119}, "structure": {"cell": {"a": 2.896}, "sites": [["Cu", "1a", 0, 0, 0], ["Zn", "1b", 0.5, 0.5, 0.5]], "relaxed_in": "r²SCAN+D3", "starting_structure": "a measured one from the Crystallography Open Database"}, "notes_on_the_results": {"notes": ["Elastic constants in GPa (atoms relaxed under strains of about 2%): C₁₁ = 158, C₁₂ = 140, C₄₄ = 107.", "A polycrystal, by Hill's mean: bulk modulus 146 GPa, shear modulus 43.8 GPa, Young's modulus 119 GPa, Poisson's ratio 0.36. The crystal is so anisotropic that the mean is only a rough guide, since Reuss's and Voigt's bounds put the shear modulus between 20.0 and 67.7 GPa."]}, "run_times": {"this_calculation": ["Our DFT code, r²SCAN+D3 relaxation in a fixed cell for the elastic constants, 2 runs (2 atoms, 28×28×28 k-mesh, 1 step): 9 to 10 s each on 16 vCPUs (AMD EPYC)."]}}